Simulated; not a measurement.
{"formula": "ZrCl3", "space_group": "P6_3/mcm", "property": "relaxed structure and ground state", "method": {"name": "B3LYP", "program": "dft", "in_general": "The crystal is relaxed with density functional theory in a plane-wave PAW code, using B3LYP, a hybrid functional that was fitted to molecules, with a fifth of exact exchange, with spin. DFT starts from a learned potential's guess (PET-MAD or PET-OMat) where that lies near the starting structure, and from the starting structure too where the guess goes far. A few collinear magnetic orders are tried wherever a moment survives, and the relaxation keeps the starting symmetry unless such an order lowers it. All this is at 0 K, for perfectly ordered crystals, without zero-point energy, spin–orbit coupling, a Hubbard U or long-range dispersion forces. Here r²SCAN relaxes each crystal first and searches its magnetic orders. B3LYP then relaxes it again on a coarser k-mesh, and its energy is corrected to the usual mesh by the change that r²SCAN shows between the two. In HSE06, where we tested it, that leaves an error of about 2 meV per atom in an insulator, and up to 20 in a metal. Where both functionals give a crystal no moments and a gap of over 0.15 eV, and r²SCAN shows that the coarser mesh displaces its structure, that is corrected in the same way.", "caveats": ["This is the usual hexagonal ZrCl₃. We have no sound measured structure of a monoclinic one."]}, "caution": "Some of these results are doubtful; see the notes after them.", "values": {"volume_Å3_per_atom": 72.8, "density_g_per_cm3": 1.13, "formation_energy_eV_per_atom": -2.013, "band_gap_eV": 1.57, "least_direct_gap_eV": 1.57, "magnetic_order": "antiferromagnetic", "net_spin_moment_μB_per_formula_unit": 0.0, "largest_atomic_spin_moment_μB": 0.27}, "structure": {"cell": {"a": 10.433, "c": 6.179}, "sites": [["Zr", "2b", 0, 0, 0], ["Cl", "6g", 0.197, 0, 0.25]], "relaxed_in": "B3LYP", "starting_structure": "a calculated one from the Materials Project", "before_relaxation": {"space_group": "P6_3/mcm", "cell": {"a": 6.536, "c": 6.049}, "sites": [["Zr", "2b", 0, 0, 0], ["Cl", "6g", 0.3141, 0, 0.25]]}}, "notes_on_the_results": {"notes": ["Relaxed ZrCl₃: space group P6_3/mcm, 8 atoms in the primitive cell, 72.80 Å³ per atom, 1.13 g/cm³", "Neighbours: Zr has 6 Cl at 2.57 Å and 2 Zr at 3.09 Å [ZrCl₆ octahedron]. Cl has 2 Zr at 2.57 Å (74° apart).", "The strongest bonds, judged by their lengths, form chains, and the shortest contact between those is Cl–Cl at 7.04 Å.", "Formation energy: −2.013 eV per atom, from hcp Zr (space group P6_3/mmc) and Cl₂ molecules.", "Magnetism: undecided, since B3LYP can't rank its best parallel and opposed orders. The results here are for the one that is antiferromagnetic, with no net moment. Spins are opposed in all of the Zr–Zr pairs at 3.09 Å. The spins form alternating (001) layers, 3.1 Å apart. The moments within atomic spheres, whose radii are about 0.4 of each atom's shortest bond and so grow with it, are Zr ±0.27 μB. r²SCAN's lowest order has no gap, so the orders were also searched in r²SCAN with a U, and its best with opposed spins was then relaxed in B3LYP, as were parallel spins. In B3LYP it lies 25 meV per Zr below them, give or take 80 on these k-meshes, which is too little to rank them. The order that can't be ranked against this one has a net moment. Only one of the two has a gap, so they may differ in the state of their orbitals and not just in the coupling of their spins. So that difference isn't given as the energy between orders.", "r²SCAN had relaxed the crystal to 28.43 Å³ per atom.", "Band gap (B3LYP): 1.57 eV, direct, at A. The valence bands are as high at L, to within 0.01 eV. On this structure r²SCAN's gap is 0.56 eV, and direct."], "on_the_method": {"caveats": ["Its layers, chains or molecules are all but unbound in this functional, so its volume probably depends on where the relaxation stopped."]}}, "run_times": {"this_calculation": ["r²SCAN single point, 14 runs: from 3 s (8 atoms, 5×5×5 k-mesh, light settings) to 22 s (8 atoms, 200 k-points, spin-polarised) on 4 vCPUs (AMD EPYC), summing to 1.9 min.", "r²SCAN single point, 4 runs (spin-polarised): from 6 s (16 atoms, 90 k-points, light settings) to 10 s (16 atoms, 108 k-points, light settings) on 16 vCPUs (AMD EPYC), summing to 32 s.", "r²SCAN relaxation, 2 runs (8 atoms, spin-polarised): 6 s (6×6×6 k-mesh, 6 steps) and 10 s (8×8×8 k-mesh, 5 steps) on 16 vCPUs (AMD EPYC).", "r²SCAN+U single point, 16 runs: from 3 s (8 atoms, 5×5×5 k-mesh, light settings) to 14 s (16 atoms, 75 k-points, spin-polarised, light settings) on 4 vCPUs (AMD EPYC), summing to 1.8 min.", "r²SCAN+U single point, 4 runs (16 atoms, spin-polarised, light settings): from 6 s (90 k-points) to 23 s (108 k-points) on 16 vCPUs (AMD EPYC), summing to 48 s.", "r²SCAN+U search for the lowest filling of the orbitals, 2 runs (8 atoms, 3×3×3 k-mesh, spin-polarised, light settings): 5 to 28 s each on 4 vCPUs (AMD EPYC).", "B3LYP single point (8 atoms, 4×4×4 k-mesh, spin-polarised): 41 s on 16 vCPUs (AMD EPYC).", "B3LYP single point, 3 runs (8 atoms, spin-polarised): from 31 s (4×4×4 k-mesh) to 35 s (16 k-points) on 16 vCPUs (AMD EPYC), summing to 97 s.", "B3LYP relaxation, 2 runs (8 atoms, spin-polarised): 54 s (36 k-points, 2 steps) and 10 min (4×4×4 k-mesh, 20 steps) on 16 vCPUs (AMD EPYC).", "B3LYP relaxation, 3 runs (8 atoms, spin-polarised): from 5.6 min (36 k-points, 2 steps) to 19 min (4×4×4 k-mesh, 20 steps) on 16 vCPUs, summing to 39 min.", "r²SCAN single point with band energies, 3 runs (8 atoms, 200 k-points, spin-polarised): from 17 s (bands at 53 k-points) to 25 s (bands at 35 k-points) on 16 vCPUs (AMD EPYC), summing to 60 s.", "B3LYP single point with band energies (8 atoms, 16 k-points, bands at 2 k-points, spin-polarised): 55 s on 16 vCPUs (AMD EPYC).", "Together these used 15 vCPU-hours."]}}